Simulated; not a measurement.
{"step": "CH3NC(CH2)N* → CH2CN* + CH3N*", "face": "NiAl(100)", "about": "Part of a network of reactions for the thermal atomic layer deposition of NiAl on itself. The slab was cut from the crystal at rev-vdW-DF2's lattice (a = 2.881 Å), and is 8.6 Å thick, with its lowest 57% of atoms held and Al outermost. In rev-vdW-DF2 its surface energy is 26% above that of the lowest face that was tried, (110), at chemical potentials midway between those of the film's equilibria with its two neighbouring solids. In rev-vdW-DF2's tests of this slab with Cl, CO and an adatom, a finer k-mesh than the energies' moved an energy of adsorption by up to 0.02 eV (1.4%), a wider cell (where the site was the same) by 0.007 eV (0.4%), and more held layers by 0.03 eV (1.9%), where the percentages are of those energies' mean size.", "method": "Plane-wave PAW DFT in our DFT code. rev-vdW-DF2 made the structures and vibrations, from starts that learned potentials proposed, and r²SCAN+rVV10, optB88-vdW and RPBE are single points on those structures. optB88-vdW is close kin to rev-vdW-DF2, so their agreement shows little, and RPBE has no dispersion, so it binds large fragments too weakly. A star marks what is adsorbed. Each fragment is alone in its cell on a clean face, where a film that grows is crowded and rough. Energies are electronic, with no zero-point energy unless they say so. The slab is Al48Ni36, with its lowest 48 atoms held, in a cell of 1.00 nm² by 27.5 Å, with a dipole correction. Its k-mesh is 2×2 shifted for structures and 3×3 shifted for energies, which are extrapolated from a Gaussian smearing of 0.2 eV. Each energy had a search for lower electronic states. rev-vdW-DF2's also tested for a magnet, and the other methods have spin only where it found one. Wavenumbers are with the slab held still, so by the reduced mass the stretch of a bond to one of its atoms is too low, by up to about half where that atom is much the lighter. Reactants and products are each at their lowest found, and apart, from runs that aren't among those timed here. Atoms count as bonded within 1.22 times the sum of their covalent radii plus 0.1 Å, and hollows of different stacking aren't told apart.", "search": "The learned potential PET-MAD began 18 scans and 40 guesses with the bonds half made, and refined the lowest, which it also tried at 24 other places. Another learned potential climbed from 32 copies of the lowest tops. DFT tried 1 of the lowest paths, and a lower one may exist. Moves between sites and conformers are taken to be faster than the step. One calculator jumped between all these structures, which is the likely cause of any warning on its trajectory's energy.", "known_errors": ["Against 15 barriers of small molecules on Ru, Rh, Ir and NiAl, derived from measurements (three are those of functionals that match molecular beams, one of them RPBE), the mean absolute error was 0.41 eV (46% of the mean size) in rev-vdW-DF2, 0.50 (55%) in r²SCAN+rVV10, 0.35 (39%) in optB88-vdW and 0.16 (18%) in RPBE. On average rev-vdW-DF2 put the 7 from the gas 0.56 eV (77%) too low, the 5 splittings on the surface 0.29 eV (31%) too low and the 3 recombinations 0.28 eV (22%) too high. In rev-vdW-DF2, 29 differences between them of over 0.2 eV (0.87 on average) were 58% off, and 86% had the right sign. So rev-vdW-DF2 missed our pass mark (0.2 eV and 25%, with differences under 50% off and 85% right in sign). RPBE met it. Trends between faces are barely tested. No measured case had a halogen, a precursor or a large ligand, or was on Mo or a silicide.", "A random 162 steps were searched again on PET-MAD alone, about three times as hard and from another seed. In rev-vdW-DF2 its top was over 0.1 eV lower (about 14% of a typical barrier) in 24, and that much higher in 11. Only 10 of the lower ones were converged saddles that lead to the products, and those were at most 0.5 eV lower.", "As a test of the program alone, VASP made r²SCAN+rVV10 single points on the same structures for 1099 steps of smaller fragments without spin. Its barriers differed from our DFT code's by a mean 0.004 eV (0.6% of their mean size), and by at most 0.03."], "outcome": "The top is a saddle that was converged on DFT's forces, with a negative curvature along its mode. DFT relaxations from its two sides gave the structures before and after it. Those could stop at 0.05 eV/Å, so either may be a shelf and no true minimum.", "top_above_the_reactants_eV": {"rev-vdW-DF2": 1.21, "r²SCAN+rVV10": 1.26, "optB88-vdW": 1.15, "RPBE": 1.14, "range": "0.12 eV, 10% of their mean size (0.11 eV without RPBE)"}, "reaction_energy_eV": {"rev-vdW-DF2": 0.29, "r²SCAN+rVV10": 0.42, "optB88-vdW": 0.14, "RPBE": 0.24, "range": "0.28 eV, 103% of their mean size (0.28 eV without RPBE)", "signs": "agree"}, "rates": {"about": "By transition-state theory, at kT/h over the highest in free energy of the top and the two sides, with no tunnelling, diffusion or count of equivalent paths. Where two fragments meet, a constant is per site, and is to be multiplied by both coverages. The adsorbate's atoms vibrate harmonically on a rigid slab, with imaginary modes and those under 50 cm⁻¹ raised to that, which understates the entropy of what is loosely bound.", "°C": [200, 300, 400], "forward": {"rev-vdW-DF2_zero_point_change_to_the_top_eV": -0.09, "rev-vdW-DF2_prefactor_over_the_top_at_300_°C_per_s": "2.0e+13", "log10_rate_constant_per_s": {"rev-vdW-DF2": [1.3, 3.5, 5.0], "r²SCAN+rVV10": [0.7, 3.0, 4.6], "optB88-vdW": [1.9, 3.9, 5.4], "RPBE": [2.0, 4.1, 5.5], "range": [1.3, 1.1, 0.9], "range_without_RPBE": [1.2, 0.9, 0.8]}}, "backward": {"rev-vdW-DF2_zero_point_change_to_the_top_eV": 0.0, "rev-vdW-DF2_prefactor_over_the_top_at_300_°C_per_s": "8.2e+12", "log10_rate_constant_per_s": {"rev-vdW-DF2": [3.0, 4.8, 6.0], "r²SCAN+rVV10": [3.8, 5.4, 6.6], "optB88-vdW": [2.1, 4.0, 5.4], "RPBE": [3.3, 5.0, 6.2], "range": [1.7, 1.4, 1.2], "range_without_RPBE": [1.7, 1.4, 1.2]}}}, "in_rev-vdW-DF2": {"apart": {"CH3NC(CH2)N*": "C to 1 Al; N to 2 Al; N to 1 Al", "CH2CN*": "C to 1 Al; C to 2 Al; N to 2 Al", "CH3N*": "N to 3 Al"}, "along_the_path": {"before": {"eV_against_the_top_on_the_structures_mesh": -1.21, "parting_C4–N6_Å": 1.38, "bonded": "C to 1 Al; N to 2 Al; N to 1 Al"}, "top": {"eV_against_the_top_on_the_structures_mesh": 0.0, "parting_C4–N6_Å": 2.07, "bonded": "C to 1 Al (×2); N to 1 Al; N to 2 Al"}, "after": {"eV_against_the_top_on_the_structures_mesh": -0.22, "parting_C4–N6_Å": 2.98, "bonded": "C to 1 Al; N to 1 Al; N to 2 Al"}}, "at_the_top": {"bonds_to_the_slab_Å": {"C1–Al(s)": [2.12], "C4–Al(s)": [2.54], "N5–Al(s)": [1.89], "N6–Al(s)": [1.92, 1.93]}, "own_bonds_Å": {"C1–C4": 1.42, "C4–N5": 1.22, "N6–C7": 1.47}, "bader_charge_e": -2.44, "bader_charges_e": {"C1": -0.45, "C4": 0.81, "N5": -1.56, "N6": -1.61, "C7": 0.32}, "work_function_eV": {"clean": 4.22, "with_it": 4.08}, "largest_move_of_a_slab_atom_Å": 0.17, "wavenumbers_cm-1": "219i 123 146 151 204 234 264 337 356 422 477 510 607 695 894 1015 1023 1039 1083 1108 1387 1394 1431 1438 1830 2840 2914 2947 2976 3063", "structure_Å": "C1 0.00 0.00 2.13; H2 1.04 0.15 2.45; H3 -0.71 0.64 2.68; C4 -0.45 -1.34 2.02; N5 -1.46 -2.01 1.87; N6 1.27 -2.32 1.42; C7 1.87 -2.74 2.69; H8 1.16 -3.33 3.30; H9 2.19 -1.87 3.29; H10 2.77 -3.37 2.53; Al(s) -0.16 0.38 0.06; Al(s) -1.85 -2.11 0.03; Al(s) 0.68 -3.56 0.06; Al(s) 2.17 -1.35 0.04"}}, "run_times": ["a search for a fragment's poses with the learned potential PET-MAD (94 atoms): 501 s on 16 vCPUs (Intel Xeon).", "a search for a step's saddles with the learned potential PET-MAD (94 atoms): 713 s on 16 vCPUs (AMD EPYC).", "rev-vdW-DF2 search for a saddle and its ends in our DFT code, with the learned potential PET-MAD choosing the steps (94 atoms): 694 s on 16 vCPUs (Intel Xeon).", "rev-vdW-DF2 relaxation of a slab in our DFT code (84 atoms): 53 s on 16 vCPUs (Intel Xeon).", "rev-vdW-DF2 single point on a slab in our DFT code, with a search for lower electronic states, 3 runs (84 to 94 atoms): 37 to 256 s each on 16 vCPUs (AMD EPYC, Intel Xeon).", "r²SCAN+rVV10 single point on a slab in our DFT code, with a search for lower electronic states, 2 runs (84 to 94 atoms): 130 to 131 s each on 16 vCPUs (AMD EPYC).", "optB88-vdW single point on a slab in our DFT code, with a search for lower electronic states, 2 runs (84 to 94 atoms): 73 to 246 s each on 16 vCPUs (Intel Xeon).", "RPBE single point on a slab in our DFT code, with a search for lower electronic states, 2 runs (84 to 94 atoms): 44 to 134 s each on 16 vCPUs (Intel Xeon).", "searches for saddles and their ends with a learned potential, and not DFT (94 atoms): 11 s on one shared H100.", "rev-vdW-DF2 force constants of an adsorbate by finite differences in our DFT code, 2 runs (94 atoms): 361 to 1,237 s each on 16 vCPUs (AMD EPYC, Intel Xeon)."]}